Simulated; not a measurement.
{"formula": "AlAs", "space_group": "F-43m", "property": "point defect", "of": {"defect": "As on Al's site"}, "method": {"name": "DD-RSH-CAM supercell at one k-point, with the atoms relaxed from where r²SCAN left them after a search in PBEsol, and corrected for its size, with r²SCAN's changes of energy in a larger supercell of 128 atoms", "program": "VASP 6.6.1, with our DFT code for the band gap and the permittivities, and pydefect 0.10.1 for the correction", "known_error": "This sort of defect wasn't checked systematically, but donors' levels deeper than 0.1 eV were 0.4 eV from measured ones on average, and anion vacancies' 0.2 eV; those tests had no larger supercell and no relaxation in the hybrid."}, "notes": ["VASP then relaxed the perfect cell and five of the defect's structures in DD-RSH-CAM, on the same lattice. The perfect cell's atoms hardly moved. The valence-band top is the perfect cell's highest level, moved by r²SCAN's step from its k-point to the true top, and the gap of 2.2 eV is DD-RSH-CAM's by our DFT code. DD-RSH-CAM's share of exact exchange falls from 100% at short range to 12% at long range, which is the inverse of the crystal's electronic permittivity, and is half way between at 0.4 Å.", "Only the nearest neighbours are listed, so longer bonds may be left out.", "The remaining notes are on the crystal's structure and ground state.", "The gap in r²SCAN is typically 20 to 30% too narrow, by our tests."], "values": {"host_band_gap_eV": 2.25, "stable_charges": [2, 1, 0], "transition_levels": [{"charges": "+2/+1", "above_valence_band_eV": 0.8, "below_conduction_band_eV": 1.44}, {"charges": "+1/0", "above_valence_band_eV": 1.28, "below_conduction_band_eV": 0.97}], "capture_of_a_carrier": {"charge_before": 0, "captures": "hole", "zero_phonon_line_eV": 1.28, "relaxation_energy_eV": 0.2, "mean_phonon_energy_meV": 38, "huang_rhys_factor": 5.2, "classical_barrier_to_nonradiative_capture_eV": 1.49, "emission_peak_if_radiative_eV": 1.08, "emission_width_at_300_K_eV": 0.26}}, "structure": {"cell": {"a": 5.678}, "sites": [["Al", "4a", 0, 0, 0], ["As", "4c", 0.25, 0.25, 0.25]], "relaxed_in": "r²SCAN", "starting_structure": "a measured one from the Crystallography Open Database"}, "ground_state": {"method": "r²SCAN", "program": "our DFT code", "energy_above_hull_meV_per_atom": 0, "magnetic_order": "none"}, "notes_on_the_results": {"notes": ["Charges from +2 to −2 were calculated, in a supercell of 54 atoms whose images lie 12.0 Å apart. There, at one mean-value k-point, away from Γ, VASP relaxed 16 defect structures with PBEsol, and then, with r²SCAN, the best at each charge that the defect held. A relaxation stops, often at its first step in the second functional, once it is predicted to gain under 4 meV more in the first or 8 meV in the second, and that gain is counted. One that runs out of steps may have up to 50 meV left. The size correction (after Kumagai and Oba) uses a static permittivity of 10.2.", "With r²SCAN, VASP also relaxed the states that are stable or nearly so in a larger supercell, of 128 atoms whose images lie 16.1 Å apart, and corrected them likewise. That changed their energies by −0.04 eV at +2, +0.03 eV at +1, +0.08 eV at 0 and +0.11 eV at −1. DD-RSH-CAM wasn't run in that cell, and its energies at those charges are given the same changes.", "As the Fermi level rises through the gap, the defect's charge goes from +2 to +1, then 0. (+2/+1) lies 0.80 eV above the valence-band top and 1.44 eV below the conduction-band bottom. (+1/0) lies 1.28 eV above the valence-band top and 0.97 eV below the conduction-band bottom. No negative state was found to be stable in the gap (though the crossing (0/−1) lies only 0.16 eV inside the conduction band).", "Counting from the valence-band top, the study from r²SCAN's energies, in HSE06's gap of 2.1 eV, has (+2/+1) at 0.55 eV; (+1/0) at 1.08 eV. That puts (+2/+1) 1.54 eV and (+1/0) 1.01 eV below HSE06's conduction-band bottom.", "At a charge of +2, it has 4 As at 2.47 Å, where Al had 4 As at 2.46 Å. At a charge of +1, with one unpaired electron and 85% of the atoms' spin on five As, it has 4 As at 2.50 to 2.54 Å, where Al had 4 As at 2.46 Å. At a charge of 0, it has 4 As at 2.52 to 2.60 Å, where Al had 4 As at 2.46 Å.", "At a charge of −2 it can rearrange, but the best such structure that was found misses being stable by 0.39 eV where it comes nearest: it has 3 As at 2.51 to 2.56 Å, where Al had 4 As at 2.46 Å, and lies 1.0 Å off the site.", "The defect's own relaxation in DD-RSH-CAM gained 0.01 eV at +2, 0.01 eV at +1, 0.01 eV at 0, 0.02 eV at −1 and 0.01 eV at −2.", "At a charge of 0 the defect can capture a hole from the valence-band top, which frees 1.28 eV. The atoms then move, by 2.1 amu^½ Å in mass-weighted distance, and give 0.20 eV to phonons, so the emission peaks at 1.08 eV. Of that relaxation, 0.04 eV is the correction for the cell's size, mostly for the ions' polarisation beyond it. The motion and its forces are only those within the cell. By the forces that set off that motion, the phonons' mean energy is 38 meV, and so the Huang–Rhys factor is 5.2. That makes the band 0.20 eV wide at half its height in the cold, and 0.26 eV at 300 K. The two states' parabolas cross 1.5 eV up, which is the classical barrier to capture without light. Any error in DD-RSH-CAM's gap passes into these energies. Stiff modes rule the phonons' mean energy, so the Huang–Rhys factor is a lower bound. This hybrid's light wasn't checked against measurement."]}, "run_times": {"this_property": ["Our DFT code, r²SCAN DFPT permittivity and Born charges with their ground state (2 atoms, 7×7×7 k-mesh, 7×7×7 k-mesh for the density and further k-points of its own for the field's response): 5 s on 4 vCPUs (Intel Xeon 6975P-C).", "Our DFT code, RPA@r²SCAN dielectric matrix at one q-point with its ground state (2 atoms, 2×2×2 k-mesh, 411 empty bands, 150 eV screening cutoff): 2 s on 4 vCPUs (AMD EPYC).", "Our DFT code, DD-RSH-CAM single point (2 atoms, 6×6×6 k-mesh): 5 s on 16 vCPUs (AMD EPYC).", "Our DFT code, DD-RSH-CAM's screened stand-in single point with band energies (2 atoms, 6×6×6 k-mesh, bands at 1 k-point): 7 s on 16 vCPUs (AMD EPYC).", "Our DFT code, r²SCAN single point (2 atoms, 6×6×6 k-mesh): 4 s on 4 vCPUs (AMD EPYC).", "Our DFT code, HSE06 single point with band energies (2 atoms, 6×6×6 k-mesh, bands at 1 k-point): 5 s on 16 vCPUs (AMD EPYC).", "Our DFT code, r²SCAN single point with band energies (2 atoms, 7×7×7 k-mesh, bands at 4 k-points): 5 s on 4 vCPUs (AMD EPYC).", "Our DFT code, r²SCAN DFPT Γ-point phonons, permittivity and Born charges with their ground state (2 atoms, 7×7×7 k-mesh, 7×7×7 k-mesh for the density and further k-points of its own for the field's response): 6 s on 4 vCPUs (AMD EPYC).", "pydefect, finite-size charge corrections, 25 runs: 2 to 3 s each on 4 vCPUs (Intel Xeon), summing to 51 s.", "Its runs, timed or not, include those on the perfect crystal, and the semilocal search for the defect's structures."]}}